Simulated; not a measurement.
{"formula": "Sc11Pd4Au9", "space_group": "Cmmm", "property": "electric field gradients and quadrupole couplings", "method": {"name": "r²SCAN", "program": "our DFT code", "known_error": "In our tests on 74 crystals, 83 quadrupole couplings of various elements lay typically 10% from the measured ones, and within 25% four times in five, though small ones can be far off."}, "notes": ["The gradients are for atoms at rest. Vzz is the tensor's principal value of largest size. A coupling is the size of eQVzz/h, for the isotope's tabulated quadrupole moment Q (Stone, IAEA, INDC(NDS)-0833, 2021). A site's number counts its element's sites in the structure's order. The gradients are calculated with harder PAW data than usual, which can change the gradients at elements other than Au by about a tenth.", "Spin–orbit coupling is left out, which can move the gradients at and beside Au. In our tests it moved some heavy elements' by next to nothing, and Bi's in Bi₂Se₃ by over half.", "The gradient at Pd is what is left of large parts that cancel. In our repeats of gradients over 0.3 × 10²¹ V/m² that passed our other checks, our DFT code's and VASP's sizes differed by over a quarter at 3 of 36 sites of Pd and 12 of 55 of Pt."], "caution": "Some of these results are doubtful; see the notes after them.", "values": {"sites": {"Sc1": {"Vzz_1e21_V_per_m2": -0.66, "asymmetry": 0.03, "isotope": "45Sc", "quadrupole_coupling_size_MHz": 3.53, "highest_NQR_line_MHz": 0.757}, "Sc2": {"Vzz_1e21_V_per_m2": 1.88, "asymmetry": 0.07, "isotope": "45Sc", "quadrupole_coupling_size_MHz": 10.0, "highest_NQR_line_MHz": 2.14}, "Sc3": {"Vzz_1e21_V_per_m2": -0.74, "asymmetry": 0.43, "isotope": "45Sc", "quadrupole_coupling_size_MHz": 3.96, "highest_NQR_line_MHz": 0.833}, "Sc4": {"Vzz_1e21_V_per_m2": 1.72, "asymmetry": 0.16, "isotope": "45Sc", "quadrupole_coupling_size_MHz": 9.15, "highest_NQR_line_MHz": 1.96}, "Sc5": {"Vzz_1e21_V_per_m2": 0.81, "asymmetry": 0.02, "isotope": "45Sc", "quadrupole_coupling_size_MHz": 4.29, "highest_NQR_line_MHz": 0.919}, "Pd": {"Vzz_1e21_V_per_m2": 9.2, "asymmetry": 0.34, "isotope": "105Pd", "quadrupole_coupling_size_MHz": 147, "highest_NQR_line_MHz": 43.1}}}, "structure": {"cell": {"a": 13.601, "b": 20.026, "c": 3.308}, "sites": [["Sc", "2a", 0, 0, 0], ["Sc", "4g", 0.2616, 0, 0], ["Sc", "4i", 0, 0.1736, 0], ["Sc", "4i", 0, 0.3675, 0], ["Sc", "8p", 0.2398, 0.1724, 0], ["Pd", "8q", 0.1552, 0.4078, 0.5], ["Au", "2c", 0.5, 0, 0.5], ["Au", "8q", 0.1092, 0.2656, 0.5], ["Au", "8q", 0.1249, 0.0811, 0.5]], "relaxed_in": "r²SCAN", "starting_structure": "a calculated one from the Alexandria database"}, "ground_state": {"method": "r²SCAN", "program": "our DFT code", "energy_above_hull_meV_per_atom": 23, "magnetic_order": "none"}, "notes_on_the_results": {"notes": ["At Au2, a coarser mesh of k-points changes the gradient by 6%.", "At Au3, a coarser mesh of k-points changes the gradient by 24%.", "By Löwdin's projections, Au1's d orbitals hold 9.72 electrons, and dxy + dx²−y² − (dxz + dyz)/2 − dz² is −0.05, with z along the axis of Vzz; Au2's d orbitals hold 9.61 electrons, and dxy + dx²−y² − (dxz + dyz)/2 − dz² is −0.01, with z along the axis of Vzz; Au3's d orbitals hold 9.60 electrons, and dxy + dx²−y² − (dxz + dyz)/2 − dz² is +0.01, with z along the axis of Vzz. These counts move charge from anions to cations, so they compare only between sites with like neighbours, and to about 0.03 electron. A positive imbalance makes Vzz more positive, but uneven p orbitals, which aren't counted, often outweigh it.", "At Sc1, Sc2, Sc3, Sc4, Sc5 and Pd, a coarser mesh of k-points may change the gradient by up to a quarter, or by 0.04 × 10²¹ V/m² where it is small.", "Where the asymmetry is near 1, Vzz's sign and axis say little."]}, "run_times": {"this_property": ["Our DFT code, r²SCAN single point with electric field gradients, 2 runs (24 atoms, 800 eV cutoff): 1.8 min (192 k-points) and 4.8 min (480 k-points) on 16 vCPUs (Intel Xeon).", "Our DFT code, r²SCAN single point (24 atoms, 192 k-points): 44 s on 16 vCPUs (Intel Xeon).", "Together these used 1.9 vCPU-hours."]}}